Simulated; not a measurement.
{"formula": "Ba2Sr5B4S13", "space_group": "C2/c", "property": "relaxed structure and formation energy", "method": {"name": "r²SCAN", "program": "dft", "known_error": "On compounds other than oxides and halides in our tests, it missed measured formation enthalpies by 0.06 eV per atom and volumes by 1.6% on average. Its competing phases and elements may have used any of our builds. Put on one zero, their energies agreed within 0.13 meV per atom in nine of ten, but about one magnetic run in fifty ended in another state."}, "notes": ["A learned potential took the relaxation's first steps, and DFT finished it. No distortion of lower symmetry was looked for, except any that an order of spins or orbitals brings, so the crystal may be unstable against one.", "The hull is built from a list of measured and predicted phases of these elements, in the same method. Most of those were relaxed by a learned potential and then loosely by DFT, which in a few left the potential's cell as it was.", "A label such as Ba1 counts that element's sites, in the structure's order.", "Our list of phases has no other structure of this formula, so none was compared.", "The relaxed crystal is itself among the listed phases, one from the Materials Project.", "The gap in r²SCAN is typically 20 to 30% too narrow, by our tests."], "values": {"formation_energy_eV_per_atom": -1.704, "energy_above_hull_meV_per_atom": 0, "cohesive_energy_eV_per_atom": 4.88, "band_gap_eV": 2.87, "gap_is_direct": true, "least_direct_gap_eV": 2.87, "density_g_per_cm3": 3.39, "volume_Å3_per_atom": 23.93, "magnetic_order": "none", "dimensions_of_bonding": 3, "is_polar": false, "nearest_neighbours_Å": {"B–S": 1.81, "Sr–S": 2.97, "Ba–S": 3.05}, "neighbours": {"Ba1": "8 S (2 at 3.21, 2 at 3.23 and 4 at 3.25 Å)", "Ba2": "9 S at 3.05 to 3.36 Å", "Sr1, Sr2 and Sr3": "8 S at 2.97 to 3.38 Å", "B1 and B2": "3 S at 1.81 to 1.85 Å", "S1": "4 Sr (2 at 2.98 and 2 at 2.99 Å) and 1 Ba at 3.05 Å", "S2 and S6": "1 B at 1.81 Å, 3 Sr at 2.97 to 3.23 Å and 1 Ba at 3.25 to 3.31 Å", "S3 and S7": "1 B at 1.81 Å, 2 Sr at 2.97 to 3.25 Å and 2 Ba at 3.21 to 3.32 Å", "S4 and S5": "1 B at 1.85 Å, 4 Sr at 3.07 to 3.38 Å and 1 Ba at 3.36 Å"}, "shortest_distances_of_other_pairs_Å": {"Sr–B": 3.33, "Ba–B": 3.54}, "lowest_mixture_of_other_formulas": [{"formula": "Sr3B2S6", "space_group": "C2/c", "share_of_atoms": 0.655, "formation_energy_eV_per_atom": -1.614, "structure_is_from": "the Materials Project"}, {"formula": "Ba7B4S13", "space_group": "C2/c", "share_of_atoms": 0.286, "formation_energy_eV_per_atom": -1.745, "structure_is_from": "the Materials Project"}, {"formula": "SrS", "space_group": "Fm-3m", "share_of_atoms": 0.059, "formation_energy_eV_per_atom": -2.464, "structure_is_from": "the Materials Project"}], "energy_above_that_mixture_meV_per_atom": -2}, "structure": {"cell": {"a": 9.906, "b": 23.454, "c": 9.888, "beta": 90.11}, "sites": [["Ba", "4e", 0, 0.0089, 0.25], ["Ba", "4e", 0, 0.3297, 0.25], ["Sr", "4e", 0, 0.5018, 0.25], ["Sr", "8f", 0.1071, 0.1715, 0.9754], ["Sr", "8f", 0.2259, 0.3273, 0.6432], ["B", "8f", 0.0981, 0.3831, 0.9275], ["B", "8f", 0.1785, 0.1151, 0.6508], ["S", "4e", 0, 0.1997, 0.25], ["S", "8f", 0.0494, 0.4186, 0.5058], ["S", "8f", 0.0947, 0.0777, 0.5141], ["S", "8f", 0.1023, 0.3044, 0.9321], ["S", "8f", 0.1811, 0.194, 0.6486], ["S", "8f", 0.2333, 0.4213, 0.8442], ["S", "8f", 0.2471, 0.0799, 0.7983]], "relaxed_in": "r²SCAN", "before_relaxation": {"source": "a calculated one from the Materials Project", "space_group": "C2/c", "cell": {"a": 9.923, "b": 23.66, "c": 9.907, "beta": 90.17}, "sites": [["Ba", "4e", 0, 0.0088, 0.25], ["Ba", "4e", 0, 0.3304, 0.25], ["Sr", "4e", 0, 0.5023, 0.25], ["Sr", "8f", 0.1059, 0.1716, 0.9756], ["Sr", "8f", 0.2258, 0.3266, 0.6442], ["B", "8f", 0.0986, 0.3823, 0.9291], ["B", "8f", 0.1792, 0.1149, 0.6508], ["S", "4e", 0, 0.2004, 0.25], ["S", "8f", 0.0488, 0.4184, 0.5057], ["S", "8f", 0.0948, 0.0781, 0.5137], ["S", "8f", 0.1026, 0.3041, 0.9333], ["S", "8f", 0.1819, 0.1933, 0.6486], ["S", "8f", 0.2336, 0.42, 0.8443], ["S", "8f", 0.2461, 0.0794, 0.7988]]}}, "notes_on_the_results": {"notes": ["Through its 8 S, Ba1 shares edges with 2 Ba, 8 Sr and 2 B, and corners with 2 Ba, 2 Sr and 4 B. Through its 9 S, Ba2 shares faces with 5 Sr, edges with 4 Sr and 4 B, and corners with 2 Ba and 6 Sr. Through its 8 S, Sr1 shares a face with 1 Ba, edges with 2 Ba, 4 Sr and 2 B, and corners with 2 Ba, 6 Sr and 4 B. Through its 8 S, Sr2 shares faces with 1 Ba and 2 Sr, edges with 3 Ba, 4 Sr and 3 B, and corners with 1 Ba, 5 Sr and 1 B. Through its 8 S, Sr3 shares faces with 1 Ba and 2 Sr, edges with 2 Ba, 5 Sr and 3 B, and corners with 2 Ba, 4 Sr and 1 B. Through its 3 S, B1 shares edges with 1 Ba and 4 Sr, and corners with 1 Ba and 2 Sr. Through its 3 S, B2 shares edges with 2 Ba and 3 Sr, and corners with 1 Ba and 2 Sr.", "The formation energy is relative to bcc Ba, fcc Sr (ferromagnetic in r²SCAN, unlike the real metal; the moments lower that metal by about 8 meV per Sr atom), α-rhombohedral B and orthorhombic S₈.", "No moments survive from a start with parallel spins.", "The band gap is direct, at a point near k = (0, 0, 0.17). The valence bands are as high at Γ, to within 0.01 eV. Here k is in the reciprocal axes of the conventional cell."]}, "run_times": {"relaxation_and_ground_state": ["The learned potential PET-MAD, first guess at the structure, which DFT may not use (48 atoms): 15 s on 4 vCPUs (AMD EPYC).", "r²SCAN single point (48 atoms, 12 k-points, spin-polarised): 13 s on 16 vCPUs (AMD EPYC).", "r²SCAN single point (48 atoms, 32 k-points): 71 s on 4 vCPUs (Intel Xeon 6975P-C).", "r²SCAN relaxation (48 atoms, 12 k-points, 6 steps): 4 s on one H100 GPU.", "r²SCAN single point with band energies, 3 runs (48 atoms, 12 k-points): from 26 s (bands at 17 k-points) to 41 s (bands at 48 k-points) on 16 vCPUs (AMD EPYC), summing to 95 s.", "Together these used 35 vCPU-minutes and 4 s of an H100."]}}